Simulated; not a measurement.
{"formula": "K2MoO3(SeO3)", "space_group": "P2_1/c", "property": "orbital make-up of the electronic states", "method": {"name": "r²SCAN, with Löwdin's projections of the states", "program": "our DFT code", "known_error": "In our tests on 61 crystals, our DFT code and VASP agreed within 0.05 eV on a centre and 1 point on a share nine times in ten, but another choice of orbitals often changes a share by 10 to 60% of itself, and typically moves a centre by 0.1 eV, or by 0.3 for an early metal's d and 0.7 for a metal's p."}, "notes": ["Our DFT code projects the states on free atoms' orbitals, made orthogonal by Löwdin's method, and our own script averages over energy, so counts and shares are approximate.", "A shell's centre is the mean energy of the middle 80% of its filled states, over all its element's atoms, and its marks are the means around their 10% and 90% points. Its count includes its share of the bonds, so a formally empty shell has one too.", "What a shell has below the lowest energy that is counted, as in the 2s bands of N, O and F, is left out, so its count can be short.", "Energies are from the valence-band top, and states are counted down to −12 eV, or −17 for K 3p. A shell may have gaps between its marks, so its centre is a mean and needn't be a level. Weight in a distant band can pull a mark far out, and the centre too.", "The shares of the highest filled and the lowest empty state are means over any states that are degenerate with them. Those within 0.3 eV can differ, since a flatter band nearby can outweigh that state.", "The rest of the states lies in shells that aren't named, such as most elements' outer s, or in no orbital, as between the atoms. Most metals' empty p shells aren't projected on, so their neighbours' counts and shares take in part of that weight.", "These states are calculated without spin–orbit coupling, which would split Se 4p.", "The remaining notes are on the crystal's structure and ground state.", "In a wide-gap oxide of Ti, V, Nb, Ta, Mo or W, the gap in r²SCAN is typically 0 to 15% below the measured edge of absorption, by our tests."], "values": {"filled_shells": {"K 3p": {"electrons_per_atom": 6.0, "centre_eV": -11.31, "lower_mark_eV": -11.5, "upper_mark_eV": -11.2}, "Mo 4d": {"electrons_per_atom": 3.4, "centre_eV": -3.78, "lower_mark_eV": -5.2, "upper_mark_eV": -2.8}, "Se 4p": {"electrons_per_atom": 2.1, "centre_eV": -4.37, "lower_mark_eV": -6.1, "upper_mark_eV": -1.1}, "O 2p": {"electrons_per_atom": 4.8, "centre_eV": -2.14, "lower_mark_eV": -4.9, "upper_mark_eV": -0.6}}, "shares_within_0.3_eV_of_the_valence_band_top_percent": {"O 2p": 76, "Se 4p": 11, "Mo 4d": 1, "the rest": 13}, "shares_within_0.3_eV_of_the_conduction_band_bottom_percent": {"Mo 4d": 57, "O 2p": 34, "Se 4p": 2, "the rest": 7}, "shares_of_the_highest_filled_state_percent": {"O 2p": 72, "Se 4p": 13, "Mo 4d": 1, "the rest": 14}, "shares_of_the_lowest_empty_state_percent": {"Mo 4d": 59, "O 2p": 32, "Se 4p": 1, "the rest": 8}}, "structure": {"cell": {"a": 6.097, "b": 15.323, "c": 7.588, "beta": 112.36}, "sites": [["K", "4e", 0.1088, 0.0553, 0.3135], ["K", "4e", 0.3535, 0.699, 0.1092], ["Mo", "4e", 0.4639, 0.0627, 0.8151], ["Se", "4e", 0.1013, 0.1731, 0.8814], ["O", "4e", 0.0529, 0.2291, 0.281], ["O", "4e", 0.1044, 0.1048, 0.6982], ["O", "4e", 0.2883, 0.5192, 0.4924], ["O", "4e", 0.3716, 0.5226, 0.151], ["O", "4e", 0.4073, 0.1632, 0.9946], ["O", "4e", 0.4118, 0.6369, 0.7933]], "relaxed_in": "r²SCAN", "starting_structure": "a measured one from the Crystallography Open Database"}, "ground_state": {"method": "r²SCAN", "program": "our DFT code", "energy_above_hull_meV_per_atom": 0, "magnetic_order": "none"}, "notes_on_the_results": {"notes": ["The highest energy at which K 3p holds most of the states is −11.12 eV, and the next band begins 0.90 eV above that."]}, "run_times": {"this_property": ["Our DFT code, r²SCAN single point with density of states (40 atoms, 60 k-points, 320-point k-mesh for the density of states): 2.1 min on 16 vCPUs (AMD EPYC)."]}}